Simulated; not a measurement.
{"series": "Quadrupole couplings: oxygen vacancies in amorphous In–Ga–Zn oxide (In:Ga:Zn = 3:1:1)", "what_changes": "the site", "about": "These values are gathered from the members' own records, and the series may have further members that aren't given here. A pair of members is compared in the methods that have both. The methods disagree on it if two put it in opposite orders, each by more than any stated margin, and it's otherwise too close to tell if one is within that margin. Signs are counted likewise. A percentage is null where the mean size is within the margin. Agreement between methods doesn't show that they're right.", "quantities": [{"quantity": "the size of ⁷¹Ga's C_Q at a metal with a share of the trapped electrons at charge 0, in MHz", "methods_and_checks": ["Plane-wave PAW DFT in VASP 6.6.1, with the potentials In_d, Ga_d_GW, Zn, O and H, at 450 eV, in a periodic amorphous cell of about 72 metal atoms, made self-consistent at the one k-point (¼, ¼, ¼). Each run begins with a rough one in PBEsol, which in a charged cell gives a BRMIX warning, as it starts from neutral atoms. Every run is a single point at a structure that r²SCAN relaxed in our DFT code, in a cell that a learned potential had quenched. A defect's structure is a minimum from a search about one site. It needn't be the lowest there, nor its charge the stable one. Its O are matched to the perfect film's by the least movement, which also names any vacant site, and a distance from the defect is from the nearest of that site and its H. r²SCAN and LAK are meta-GGAs, and HSE06 is a screened hybrid. A quadrupole coupling, as NMR sees it, is C_Q = eQV_zz/h, where V_zz is the largest principal value in size of the electric field gradient at the nucleus, with the atoms at rest and no spin. η is that tensor's asymmetry, from 0 to 1, and near 1 the sign of C_Q means little. Q is 2.85783 for ²H, −25.58 for ¹⁷O, 772 for ¹¹⁵In, 107 for ⁷¹Ga and 122 for ⁶⁷Zn, in mb (Pyykkö, Mol. The cores are frozen, so their polarisation is left out. The atoms described are any H, any hydroxyl's O, the nearest metal to any H on metal and, where electrons are trapped, the nearby metal or pair of metals whose spheres gain most s electrons in r²SCAN. Beside an H, those must also match the metals that hold the electrons in our DFT code. If that leaves no O or no metal, the most changed one is added, which is that within 4 Å whose 1s level the defect moves most, up or down. Against PySCF's r²SCAN with all electrons in 11 small molecules, the gradients at In, Ga and Zn were on average 10 to 12% too small with the usual potentials, and 2 to 4% with semicore ones, which free the next s and p shells. With either they were about 4% too small at O, and 3% too large at H. In four cells of amorphous InGaZnO₄, semicore potentials raised In's by 10%, Ga's by 9% and Zn's by 4%. No value here is corrected for that. In five defects' cells with the usual potentials, a cutoff of 600 eV or four k-points moved an element's in r²SCAN by under 1% on average. No larger cell was tried, and no second code has repeated a film. Against seven measured couplings of Zn, Ga and O in crystalline oxides and hydroxides, r²SCAN's median miss was 20%, which misses our bar of 15%, LAK's 20% and HSE06's 18%. r²SCAN's were 20 to 26% too small at three Ga, 43% at the one Zn, and up to 17% too large at three O. With semicore potentials, which we tried afterwards, its median miss was 18%. We found none at In or H, or in a film."], "members": [{"member": "cell 1, site 112, Ga 52 (3 O)", "note": "Its form is shallow in r²SCAN, and may ionise in a larger cell.", "r²SCAN": 13.6, "LAK": 14.6, "HSE06": 14.5}, {"member": "cell 1, site 127, Ga 46 (4 O)", "note": "Its form lies over another that a wider search found at its site.", "r²SCAN": 18.3, "LAK": 19.5, "HSE06": 19.0}, {"member": "cell 1, site 127, from a later search, Ga 46 (4 O)", "r²SCAN": 19.5, "LAK": 20.7, "HSE06": 20.2}, {"member": "cell 3, site 136, Ga 50 (3 O)", "r²SCAN": 16.9, "LAK": 18.6, "HSE06": 17.4}, {"member": "cell 3, site 71, Ga 48 (3 O)", "r²SCAN": 11.6, "LAK": 12.7, "HSE06": 12.0}, {"member": "cell 4, site 93, Ga 48 (3 O)", "r²SCAN": 15.1, "LAK": 15.4, "HSE06": 15.7}, {"member": "cell 6, site 158, Ga 53 (3 O)", "r²SCAN": 11.8, "LAK": 10.9, "HSE06": 12.4}, {"member": "cell 7, site 113, Ga 48 (3 O)", "note": "Its form leaves a lasting rearrangement of the film.", "r²SCAN": 9.6, "LAK": 9.3, "HSE06": 9.8}, {"member": "cell 7, site 115, Ga 47 (3 O)", "note": "Its form is shallow in r²SCAN, and may ionise in a larger cell.", "r²SCAN": 21.7, "LAK": 23.0, "HSE06": 22.6}, {"member": "cell 8, site 148, Ga 50 (4 O)", "note": "Its form is shallow in r²SCAN, and may ionise in a larger cell.", "r²SCAN": 14.7, "LAK": 15.5, "HSE06": 15.3}], "agreement": {"margin": 0.2, "all methods": {"on_each_member's_sign": {"agree": 10, "disagree": 0}, "on_each_pair's_order": {"agree": 43, "disagree": 1, "too_close_to_tell": 1}}, "LAK against r²SCAN": {"on_each_member's_sign": {"agree": 10, "disagree": 0}, "on_each_pair's_order": {"agree": 43, "disagree": 0, "too_close_to_tell": 2}, "mean_difference": 0.74, "mean_absolute_difference_as_percent_of_the_mean_size": 6.4, "mean_absolute_difference_in_changes_between_members_as_percent_of_their_mean_size": 19.5}, "HSE06 against r²SCAN": {"on_each_member's_sign": {"agree": 10, "disagree": 0}, "on_each_pair's_order": {"agree": 44, "disagree": 0, "too_close_to_tell": 1}, "mean_difference": 0.61, "mean_absolute_difference_as_percent_of_the_mean_size": 4.0, "mean_absolute_difference_in_changes_between_members_as_percent_of_their_mean_size": 5.4}}}, {"quantity": "the size of ¹¹⁵In's C_Q at a metal with a share of the trapped electrons at charge 0, in MHz", "methods_and_checks": ["Plane-wave PAW DFT in VASP 6.6.1, with the potentials In_d, Ga_d_GW, Zn, O and H, at 450 eV, in a periodic amorphous cell of about 72 metal atoms, made self-consistent at the one k-point (¼, ¼, ¼). Each run begins with a rough one in PBEsol, which in a charged cell gives a BRMIX warning, as it starts from neutral atoms. Every run is a single point at a structure that r²SCAN relaxed in our DFT code, in a cell that a learned potential had quenched. A defect's structure is a minimum from a search about one site. It needn't be the lowest there, nor its charge the stable one. Its O are matched to the perfect film's by the least movement, which also names any vacant site, and a distance from the defect is from the nearest of that site and its H. r²SCAN and LAK are meta-GGAs, and HSE06 is a screened hybrid. A quadrupole coupling, as NMR sees it, is C_Q = eQV_zz/h, where V_zz is the largest principal value in size of the electric field gradient at the nucleus, with the atoms at rest and no spin. η is that tensor's asymmetry, from 0 to 1, and near 1 the sign of C_Q means little. Q is 2.85783 for ²H, −25.58 for ¹⁷O, 772 for ¹¹⁵In, 107 for ⁷¹Ga and 122 for ⁶⁷Zn, in mb (Pyykkö, Mol. The cores are frozen, so their polarisation is left out. The atoms described are any H, any hydroxyl's O, the nearest metal to any H on metal and, where electrons are trapped, the nearby metal or pair of metals whose spheres gain most s electrons in r²SCAN. Beside an H, those must also match the metals that hold the electrons in our DFT code. If that leaves no O or no metal, the most changed one is added, which is that within 4 Å whose 1s level the defect moves most, up or down. Against PySCF's r²SCAN with all electrons in 11 small molecules, the gradients at In, Ga and Zn were on average 10 to 12% too small with the usual potentials, and 2 to 4% with semicore ones, which free the next s and p shells. With either they were about 4% too small at O, and 3% too large at H. In four cells of amorphous InGaZnO₄, semicore potentials raised In's by 10%, Ga's by 9% and Zn's by 4%. No value here is corrected for that. In five defects' cells with the usual potentials, a cutoff of 600 eV or four k-points moved an element's in r²SCAN by under 1% on average. No larger cell was tried, and no second code has repeated a film. Against seven measured couplings of Zn, Ga and O in crystalline oxides and hydroxides, r²SCAN's median miss was 20%, which misses our bar of 15%, LAK's 20% and HSE06's 18%. r²SCAN's were 20 to 26% too small at three Ga, 43% at the one Zn, and up to 17% too large at three O. With semicore potentials, which we tried afterwards, its median miss was 18%. We found none at In or H, or in a film."], "members": [{"member": "cell 1, site 112, In 41 (5 O)", "note": "Its form is shallow in r²SCAN, and may ionise in a larger cell.", "LAK": 142.0, "HSE06": 154.0}, {"r²SCAN": 122.0, "LAK": 135.0, "HSE06": 135.0}, {"r²SCAN": 179.0, "LAK": 195.0, "HSE06": 196.0}, {"member": "cell 1, site 127, In 5 (4 O)", "note": "Its form lies over another that a wider search found at its site.", "r²SCAN": 286.0, "LAK": 292.0, "HSE06": 302.0}, {"member": "cell 1, site 127, from a later search, In 5 (3 O)", "r²SCAN": 366.0, "LAK": 381.0, "HSE06": 390.0}, {"member": "cell 1, site 95, In 3 (4 O)", "note": "Its form is shallow in r²SCAN, and may ionise in a larger cell. Its form leaves a lasting rearrangement of the film.", "r²SCAN": 354.0, "LAK": 370.0, "HSE06": 385.0}, {"member": "cell 2, site 160, In 2 (4 O)", "LAK": 166.0}, {"member": "cell 2, site 160, In 31 (4 O)", "r²SCAN": 265.0, "LAK": 267.0, "HSE06": 281.0}, {"member": "cell 2, site 72, In 1 (4 O)", "note": "Its form is shallow in r²SCAN, and may ionise in a larger cell.", "r²SCAN": 158.0, "HSE06": 170.0}, {"member": "cell 3, site 136, In 10 (4 O)", "r²SCAN": 226.0, "LAK": 225.0, "HSE06": 233.0}, {"member": "cell 3, site 154, In 28 (4 O)", "r²SCAN": 267.0, "LAK": 276.0, "HSE06": 285.0}, {"member": "cell 3, site 154, In 31 (4 O)", "r²SCAN": 217.0, "LAK": 225.0, "HSE06": 230.0}, {"member": "cell 3, site 71, In 30 (4 O)", "r²SCAN": 155.0}, {"member": "cell 4, site 114, In 5 (3 O)", "note": "Its form leaves a lasting rearrangement of the film.", "r²SCAN": 296.0, "HSE06": 313.0}, {"member": "cell 4, site 144, In 23 (2 O)", "r²SCAN": 443.0, "LAK": 441.0, "HSE06": 461.0}, {"member": "cell 4, site 160, In 24 (5 O)", "note": "Its form is shallow in r²SCAN, and may ionise in a larger cell.", "LAK": 167.0}, {"member": "cell 4, site 93, In 3 (4 O)", "r²SCAN": 262.0, "LAK": 270.0, "HSE06": 279.0}, {"member": "cell 5, site 107, In 24 (5 O)", "note": "Its form is shallow in r²SCAN, and may ionise in a larger cell.", "r²SCAN": 139.0, "HSE06": 154.0}, {"member": "cell 5, site 107, In 31 (5 O)", "note": "Its form is shallow in r²SCAN, and may ionise in a larger cell.", "r²SCAN": 107.0, "LAK": 114.0, "HSE06": 120.0}, {"member": "cell 5, site 99, In 16 (3 O)", "LAK": 216.0, "HSE06": 217.0}, {"member": "cell 5, site 99, In 34 (3 O)", "r²SCAN": 252.0, "LAK": 254.0}, {"member": "cell 6, site 158, In 39 (4 O)", "r²SCAN": 307.0, "LAK": 310.0}, {"member": "cell 6, site 84, In 22 (5 O)"}, {"member": "cell 6, site 84, In 36 (4 O)"}, {"member": "cell 7, site 113, In 36 (3 O)", "note": "Its form leaves a lasting rearrangement of the film.", "r²SCAN": 519.0, "LAK": 525.0, "HSE06": 554.0}, {"note": "Its form leaves a lasting rearrangement of the film."}, {"note": "Its form leaves a lasting rearrangement of the film."}, {"note": "Its form is shallow in r²SCAN, and may ionise in a larger cell.", "LAK": 179.0, "HSE06": 179.0}, {"member": "cell 8, site 108, In 22 (4 O)", "note": "Its form is shallow in r²SCAN, and may ionise in a larger cell.", "r²SCAN": 382.0, "LAK": 390.0, "HSE06": 401.0}, {"member": "cell 8, site 123, In 11 (4 O)", "note": "Its form leaves a lasting rearrangement of the film. Its form relaxes to another structure in HSE06.", "r²SCAN": 279.0, "LAK": 290.0, "HSE06": 297.0}, {"member": "cell 8, site 123, In 25 (4 O)", "note": "Its form leaves a lasting rearrangement of the film. Its form relaxes to another structure in HSE06.", "r²SCAN": 259.0, "LAK": 270.0, "HSE06": 272.0}, {"member": "cell 8, site 148, In 21 (3 O)", "note": "Its form is shallow in r²SCAN, and may ionise in a larger cell.", "r²SCAN": 187.0, "LAK": 195.0, "HSE06": 206.0}]}, {"quantity": "the size of ¹¹⁵In's C_Q at the most changed metal within 4 Å at charge +2, in MHz", "methods_and_checks": ["Plane-wave PAW DFT in VASP 6.6.1, with the potentials In_d, Ga_d_GW, Zn, O and H, at 450 eV, in a periodic amorphous cell of about 72 metal atoms, made self-consistent at the one k-point (¼, ¼, ¼). Each run begins with a rough one in PBEsol, which in a charged cell gives a BRMIX warning, as it starts from neutral atoms. Every run is a single point at a structure that r²SCAN relaxed in our DFT code, in a cell that a learned potential had quenched. A defect's structure is a minimum from a search about one site. It needn't be the lowest there, nor its charge the stable one. Its O are matched to the perfect film's by the least movement, which also names any vacant site, and a distance from the defect is from the nearest of that site and its H. r²SCAN and LAK are meta-GGAs, and HSE06 is a screened hybrid. A quadrupole coupling, as NMR sees it, is C_Q = eQV_zz/h, where V_zz is the largest principal value in size of the electric field gradient at the nucleus, with the atoms at rest and no spin. η is that tensor's asymmetry, from 0 to 1, and near 1 the sign of C_Q means little. Q is 2.85783 for ²H, −25.58 for ¹⁷O, 772 for ¹¹⁵In, 107 for ⁷¹Ga and 122 for ⁶⁷Zn, in mb (Pyykkö, Mol. The cores are frozen, so their polarisation is left out. The atoms described are any H, any hydroxyl's O, the nearest metal to any H on metal and, where electrons are trapped, the nearby metal or pair of metals whose spheres gain most s electrons in r²SCAN. Beside an H, those must also match the metals that hold the electrons in our DFT code. If that leaves no O or no metal, the most changed one is added, which is that within 4 Å whose 1s level the defect moves most, up or down. Against PySCF's r²SCAN with all electrons in 11 small molecules, the gradients at In, Ga and Zn were on average 10 to 12% too small with the usual potentials, and 2 to 4% with semicore ones, which free the next s and p shells. With either they were about 4% too small at O, and 3% too large at H. In four cells of amorphous InGaZnO₄, semicore potentials raised In's by 10%, Ga's by 9% and Zn's by 4%. No value here is corrected for that. In five defects' cells with the usual potentials, a cutoff of 600 eV or four k-points moved an element's in r²SCAN by under 1% on average. No larger cell was tried, and no second code has repeated a film. Against seven measured couplings of Zn, Ga and O in crystalline oxides and hydroxides, r²SCAN's median miss was 20%, which misses our bar of 15%, LAK's 20% and HSE06's 18%. r²SCAN's were 20 to 26% too small at three Ga, 43% at the one Zn, and up to 17% too large at three O. With semicore potentials, which we tried afterwards, its median miss was 18%. We found none at In or H, or in a film."], "members": [{"member": "cell 1, site 112, In 41 (5 O)", "note": "Its form leaves a lasting rearrangement of the film.", "LAK": 115.0}, {"member": "cell 1, site 127, In 5 (5 O)", "r²SCAN": 274.0, "LAK": 271.0, "HSE06": 290.0}, {"r²SCAN": 307.0, "LAK": 303.0, "HSE06": 326.0}, {"member": "cell 2, site 160, In 28 (5 O)", "note": "Its form leaves a lasting rearrangement of the film.", "r²SCAN": 187.0, "LAK": 183.0, "HSE06": 202.0}, {"member": "cell 2, site 72, In 32 (4 O)", "r²SCAN": 645.0, "LAK": 634.0, "HSE06": 677.0}, {"member": "cell 3, site 154, In 28 (5 O)", "r²SCAN": 216.0}, {"member": "cell 3, site 71, In 30 (5 O)", "note": "Its form leaves a lasting rearrangement of the film.", "r²SCAN": 245.0, "LAK": 242.0, "HSE06": 259.0}, {"member": "cell 4, site 114, In 25 (5 O)", "note": "Its form leaves a lasting rearrangement of the film.", "r²SCAN": 427.0, "LAK": 420.0, "HSE06": 450.0}, {"member": "cell 4, site 160, In 10 (4 O)", "note": "Its form relaxes to another structure in HSE06.", "r²SCAN": 269.0, "LAK": 264.0, "HSE06": 287.0}, {"member": "cell 4, site 93, In 32 (4 O)", "r²SCAN": 314.0, "HSE06": 334.0}, {"r²SCAN": 478.0, "LAK": 474.0, "HSE06": 511.0}, {"member": "cell 5, site 126, In 36 (5 O)", "note": "Its form lies over another that a wider search found at its site.", "r²SCAN": 192.0, "LAK": 190.0, "HSE06": 201.0}, {"member": "cell 5, site 99, In 9 (5 O)", "r²SCAN": 269.0, "LAK": 264.0, "HSE06": 284.0}, {"note": "Its form lies over another that a wider search found at its site."}, {"member": "cell 6, site 158, In 12 (4 O)", "r²SCAN": 197.0, "LAK": 193.0, "HSE06": 206.0}, {"member": "cell 6, site 84, In 15 (5 O)", "r²SCAN": 142.0, "LAK": 142.0}, {"member": "cell 7, site 113, In 9 (6 O)", "note": "Its form leaves a lasting rearrangement of the film.", "r²SCAN": 170.0, "LAK": 167.0}, {"member": "cell 7, site 115, In 18 (5 O)", "note": "Its form lies over another that a wider search found at its site.", "r²SCAN": 296.0, "LAK": 291.0, "HSE06": 313.0}, {"member": "cell 7, site 115, from a later search, In 18 (5 O)", "note": "Its form leaves a lasting rearrangement of the film.", "r²SCAN": 301.0, "LAK": 296.0, "HSE06": 318.0}, {"note": "Its form leaves a lasting rearrangement of the film.", "r²SCAN": 346.0, "LAK": 340.0, "HSE06": 372.0}, {"note": "Its form leaves a lasting rearrangement of the film. Its form lies over another that a wider search found at its site."}, {"member": "cell 8, site 108, In 22 (4 O)", "r²SCAN": 351.0, "LAK": 345.0, "HSE06": 378.0}, {"member": "cell 8, site 123, In 26 (4 O)", "note": "Its form lies over another that a wider search found at its site.", "r²SCAN": 426.0, "LAK": 420.0, "HSE06": 451.0}]}, {"quantity": "the size of ¹⁷O's C_Q at the most changed O within 4 Å at charge 0, in MHz", "methods_and_checks": ["Plane-wave PAW DFT in VASP 6.6.1, with the potentials In_d, Ga_d_GW, Zn, O and H, at 450 eV, in a periodic amorphous cell of about 72 metal atoms, made self-consistent at the one k-point (¼, ¼, ¼). Each run begins with a rough one in PBEsol, which in a charged cell gives a BRMIX warning, as it starts from neutral atoms. Every run is a single point at a structure that r²SCAN relaxed in our DFT code, in a cell that a learned potential had quenched. A defect's structure is a minimum from a search about one site. It needn't be the lowest there, nor its charge the stable one. Its O are matched to the perfect film's by the least movement, which also names any vacant site, and a distance from the defect is from the nearest of that site and its H. r²SCAN and LAK are meta-GGAs, and HSE06 is a screened hybrid. A quadrupole coupling, as NMR sees it, is C_Q = eQV_zz/h, where V_zz is the largest principal value in size of the electric field gradient at the nucleus, with the atoms at rest and no spin. η is that tensor's asymmetry, from 0 to 1, and near 1 the sign of C_Q means little. Q is 2.85783 for ²H, −25.58 for ¹⁷O, 772 for ¹¹⁵In, 107 for ⁷¹Ga and 122 for ⁶⁷Zn, in mb (Pyykkö, Mol. The cores are frozen, so their polarisation is left out. The atoms described are any H, any hydroxyl's O, the nearest metal to any H on metal and, where electrons are trapped, the nearby metal or pair of metals whose spheres gain most s electrons in r²SCAN. Beside an H, those must also match the metals that hold the electrons in our DFT code. If that leaves no O or no metal, the most changed one is added, which is that within 4 Å whose 1s level the defect moves most, up or down. Against PySCF's r²SCAN with all electrons in 11 small molecules, the gradients at In, Ga and Zn were on average 10 to 12% too small with the usual potentials, and 2 to 4% with semicore ones, which free the next s and p shells. With either they were about 4% too small at O, and 3% too large at H. In four cells of amorphous InGaZnO₄, semicore potentials raised In's by 10%, Ga's by 9% and Zn's by 4%. No value here is corrected for that. In five defects' cells with the usual potentials, a cutoff of 600 eV or four k-points moved an element's in r²SCAN by under 1% on average. No larger cell was tried, and no second code has repeated a film. Against seven measured couplings of Zn, Ga and O in crystalline oxides and hydroxides, r²SCAN's median miss was 20%, which misses our bar of 15%, LAK's 20% and HSE06's 18%. r²SCAN's were 20 to 26% too small at three Ga, 43% at the one Zn, and up to 17% too large at three O. With semicore potentials, which we tried afterwards, its median miss was 18%. We found none at In or H, or in a film."], "members": [{"note": "Its form is shallow in r²SCAN, and may ionise in a larger cell.", "r²SCAN": 3.11, "LAK": 2.94, "HSE06": 3.27}, {"r²SCAN": 1.14, "LAK": 1.15, "HSE06": 1.19}, {"member": "cell 1, site 127, O 127 (In2Ga2)", "note": "Its form lies over another that a wider search found at its site.", "r²SCAN": 2.15, "LAK": 2.07, "HSE06": 2.25}, {"member": "cell 1, site 127, from a later search, O 127 (In2Ga2)", "r²SCAN": 2.16, "LAK": 2.09, "HSE06": 2.26}, {"member": "cell 1, site 95, O 142 (InGaZn2)", "note": "Its form is shallow in r²SCAN, and may ionise in a larger cell. Its form leaves a lasting rearrangement of the film.", "r²SCAN": 1.0, "LAK": 0.9, "HSE06": 1.17}, {"r²SCAN": 2.63, "LAK": 2.52, "HSE06": 2.75}, {"member": "cell 2, site 160, O 113 (In3)", "r²SCAN": 5.28, "LAK": 4.95, "HSE06": 5.47}, {"member": "cell 2, site 72, O 127 (In3Ga)", "note": "Its form is shallow in r²SCAN, and may ionise in a larger cell.", "HSE06": 2.94}, {"r²SCAN": 2.05, "LAK": 1.94, "HSE06": 2.11}, {"r²SCAN": 4.97, "LAK": 4.62, "HSE06": 5.19}, {"member": "cell 3, site 154, O 163 (In4)", "r²SCAN": 2.11, "LAK": 2.09, "HSE06": 2.16}, {"member": "cell 3, site 71, O 143 (In2GaZn)", "r²SCAN": 2.79, "LAK": 2.61, "HSE06": 2.87}, {"member": "cell 4, site 114, O 88 (In3Ga)", "note": "Its form leaves a lasting rearrangement of the film.", "r²SCAN": 2.24, "LAK": 2.16, "HSE06": 2.33}, {"member": "cell 4, site 144, O 126 (InGaZn)", "r²SCAN": 5.09, "LAK": 4.69, "HSE06": 5.33}, {"member": "cell 4, site 160, O 113 (In3Ga)", "note": "Its form is shallow in r²SCAN, and may ionise in a larger cell.", "r²SCAN": 2.32, "LAK": 2.18, "HSE06": 2.29}, {"r²SCAN": 4.73, "LAK": 4.37, "HSE06": 5.0}, {"member": "cell 5, site 107, O 95 (In3Zn)", "note": "Its form is shallow in r²SCAN, and may ionise in a larger cell.", "r²SCAN": 1.88, "LAK": 1.75, "HSE06": 1.83}, {"r²SCAN": 3.62, "LAK": 3.47, "HSE06": 3.84}, {"member": "cell 5, site 99, O 139 (InZn2)", "r²SCAN": 5.14, "LAK": 4.72, "HSE06": 5.35}, {"r²SCAN": 5.06, "LAK": 4.69, "HSE06": 5.35}, {"member": "cell 6, site 158, O 161 (In3)", "r²SCAN": 2.97, "LAK": 2.67, "HSE06": 3.28}, {"member": "cell 6, site 84, O 84 (In3Zn)", "r²SCAN": 2.66, "LAK": 2.52, "HSE06": 2.71}, {"member": "cell 7, site 113, O 87 (In3Ga)", "note": "Its form leaves a lasting rearrangement of the film.", "r²SCAN": 2.74, "LAK": 2.64, "HSE06": 2.75}, {"note": "Its form is shallow in r²SCAN, and may ionise in a larger cell.", "r²SCAN": 4.89, "LAK": 4.52, "HSE06": 5.19}, {"note": "Its form leaves a lasting rearrangement of the film.", "r²SCAN": 4.79, "LAK": 4.61, "HSE06": 4.97}, {"note": "Its form is shallow in r²SCAN, and may ionise in a larger cell.", "r²SCAN": 5.68, "LAK": 5.11, "HSE06": 5.94}, {"member": "cell 8, site 108, O 134 (In2Zn)", "note": "Its form is shallow in r²SCAN, and may ionise in a larger cell.", "r²SCAN": 5.42, "LAK": 4.99, "HSE06": 5.66}, {"member": "cell 8, site 110, O 76 (In2GaZn)", "r²SCAN": 3.17, "LAK": 2.98, "HSE06": 3.36}, {"member": "cell 8, site 123, O 83 (In3)", "note": "Its form leaves a lasting rearrangement of the film. Its form relaxes to another structure in HSE06.", "r²SCAN": 6.47, "LAK": 5.98, "HSE06": 6.8}, {"member": "cell 8, site 148, O 153 (In3)", "note": "Its form is shallow in r²SCAN, and may ionise in a larger cell.", "r²SCAN": 5.8, "LAK": 5.38, "HSE06": 6.11}]}, {"quantity": "the size of ¹⁷O's C_Q at the most changed O within 4 Å at charge +2, in MHz", "methods_and_checks": ["Plane-wave PAW DFT in VASP 6.6.1, with the potentials In_d, Ga_d_GW, Zn, O and H, at 450 eV, in a periodic amorphous cell of about 72 metal atoms, made self-consistent at the one k-point (¼, ¼, ¼). Each run begins with a rough one in PBEsol, which in a charged cell gives a BRMIX warning, as it starts from neutral atoms. Every run is a single point at a structure that r²SCAN relaxed in our DFT code, in a cell that a learned potential had quenched. A defect's structure is a minimum from a search about one site. It needn't be the lowest there, nor its charge the stable one. Its O are matched to the perfect film's by the least movement, which also names any vacant site, and a distance from the defect is from the nearest of that site and its H. r²SCAN and LAK are meta-GGAs, and HSE06 is a screened hybrid. A quadrupole coupling, as NMR sees it, is C_Q = eQV_zz/h, where V_zz is the largest principal value in size of the electric field gradient at the nucleus, with the atoms at rest and no spin. η is that tensor's asymmetry, from 0 to 1, and near 1 the sign of C_Q means little. Q is 2.85783 for ²H, −25.58 for ¹⁷O, 772 for ¹¹⁵In, 107 for ⁷¹Ga and 122 for ⁶⁷Zn, in mb (Pyykkö, Mol. The cores are frozen, so their polarisation is left out. The atoms described are any H, any hydroxyl's O, the nearest metal to any H on metal and, where electrons are trapped, the nearby metal or pair of metals whose spheres gain most s electrons in r²SCAN. Beside an H, those must also match the metals that hold the electrons in our DFT code. If that leaves no O or no metal, the most changed one is added, which is that within 4 Å whose 1s level the defect moves most, up or down. Against PySCF's r²SCAN with all electrons in 11 small molecules, the gradients at In, Ga and Zn were on average 10 to 12% too small with the usual potentials, and 2 to 4% with semicore ones, which free the next s and p shells. With either they were about 4% too small at O, and 3% too large at H. In four cells of amorphous InGaZnO₄, semicore potentials raised In's by 10%, Ga's by 9% and Zn's by 4%. No value here is corrected for that. In five defects' cells with the usual potentials, a cutoff of 600 eV or four k-points moved an element's in r²SCAN by under 1% on average. No larger cell was tried, and no second code has repeated a film. Against seven measured couplings of Zn, Ga and O in crystalline oxides and hydroxides, r²SCAN's median miss was 20%, which misses our bar of 15%, LAK's 20% and HSE06's 18%. r²SCAN's were 20 to 26% too small at three Ga, 43% at the one Zn, and up to 17% too large at three O. With semicore potentials, which we tried afterwards, its median miss was 18%. We found none at In or H, or in a film."], "members": [{"member": "cell 1, site 112, O 87 (In2Ga)", "note": "Its form leaves a lasting rearrangement of the film.", "r²SCAN": 4.9, "LAK": 4.61, "HSE06": 5.11}, {"note": "Its form leaves a lasting rearrangement of the film.", "r²SCAN": 2.8, "LAK": 2.71, "HSE06": 2.91}, {"member": "cell 1, site 127, O 133 (In2Ga2)", "r²SCAN": 2.59, "HSE06": 2.66}, {"member": "cell 1, site 95, O 89 (In2Zn2)", "note": "Its form leaves a lasting rearrangement of the film.", "r²SCAN": 2.76, "LAK": 2.6}, {"r²SCAN": 4.82, "LAK": 4.42, "HSE06": 5.11}, {"r²SCAN": 2.54, "LAK": 2.41, "HSE06": 2.63}, {"member": "cell 2, site 160, O 113 (In3)", "note": "Its form leaves a lasting rearrangement of the film.", "r²SCAN": 5.39, "LAK": 4.85, "HSE06": 5.73}, {"r²SCAN": 5.57, "LAK": 5.07, "HSE06": 5.86}, {"HSE06": 2.64}, {"member": "cell 3, site 136, O 74 (In2GaZn)", "r²SCAN": 2.74, "LAK": 2.68, "HSE06": 2.78}, {"member": "cell 3, site 154, O 120 (In3)", "r²SCAN": 6.85, "LAK": 6.33, "HSE06": 7.18}, {"member": "cell 3, site 71, O 108 (In2GaZn)", "note": "Its form leaves a lasting rearrangement of the film.", "r²SCAN": 3.76, "LAK": 3.54, "HSE06": 3.92}, {"member": "cell 4, site 114, O 71 (InGaZn)", "note": "Its form leaves a lasting rearrangement of the film.", "r²SCAN": 4.98, "LAK": 4.56, "HSE06": 5.18}, {"member": "cell 4, site 144, O 139 (Zn4)", "r²SCAN": 1.25, "LAK": 1.23, "HSE06": 1.26}, {"member": "cell 4, site 160, O 121 (In2Ga)", "note": "Its form relaxes to another structure in HSE06.", "r²SCAN": 6.39, "LAK": 5.95, "HSE06": 6.63}, {"member": "cell 4, site 93, O 132 (In4)", "r²SCAN": 2.89, "LAK": 2.81, "HSE06": 2.95}, {"member": "cell 5, site 107, O 77 (In4)", "r²SCAN": 2.36, "LAK": 2.22, "HSE06": 2.47}, {"r²SCAN": 3.46, "LAK": 3.18, "HSE06": 3.71}, {"member": "cell 5, site 126, O 126 (In3Ga)", "note": "Its form lies over another that a wider search found at its site.", "LAK": 2.68, "HSE06": 2.91}, {"member": "cell 5, site 99, O 122 (In3)", "r²SCAN": 5.48, "LAK": 5.05, "HSE06": 5.78}, {"note": "Its form lies over another that a wider search found at its site."}, {"r²SCAN": 2.15, "LAK": 2.01, "HSE06": 2.28}, {"member": "cell 6, site 71, O 72 (InGaZn)", "r²SCAN": 4.02, "LAK": 3.87, "HSE06": 4.19}, {"member": "cell 6, site 84, O 115 (In2GaZn)", "r²SCAN": 2.85, "LAK": 2.68, "HSE06": 3.03}, {"member": "cell 7, site 113, O 135 (In3Ga)", "note": "Its form leaves a lasting rearrangement of the film.", "r²SCAN": 2.7, "LAK": 2.66, "HSE06": 2.69}, {"member": "cell 7, site 115, O 122 (InGa2)", "note": "Its form lies over another that a wider search found at its site.", "r²SCAN": 5.21, "LAK": 4.85, "HSE06": 5.4}, {"member": "cell 7, site 115, from a later search, O 122 (InGa2)", "note": "Its form leaves a lasting rearrangement of the film.", "r²SCAN": 5.08, "LAK": 4.73, "HSE06": 5.26}, {"note": "Its form leaves a lasting rearrangement of the film.", "r²SCAN": 1.46, "LAK": 1.4, "HSE06": 1.59}, {"note": "Its form leaves a lasting rearrangement of the film. Its form lies over another that a wider search found at its site."}, {"member": "cell 8, site 108, O 72 (In4)", "r²SCAN": 2.69, "LAK": 2.47, "HSE06": 2.83}, {"member": "cell 8, site 110, O 125 (In3Zn)", "r²SCAN": 1.26, "LAK": 1.12, "HSE06": 1.43}, {"note": "Its form lies over another that a wider search found at its site.", "r²SCAN": 4.31, "LAK": 4.11, "HSE06": 4.45}, {"member": "cell 8, site 123, from a later search, O 166 (InGaZn)", "r²SCAN": 3.98, "LAK": 3.78, "HSE06": 4.13}, {"member": "cell 8, site 148, O 166 (InGaZn)", "r²SCAN": 3.04, "LAK": 2.97, "HSE06": 3.04}]}, {"quantity": "the size of ⁶⁷Zn's C_Q at the most changed metal within 4 Å at charge +2, in MHz", "methods_and_checks": ["Plane-wave PAW DFT in VASP 6.6.1, with the potentials In_d, Ga_d_GW, Zn, O and H, at 450 eV, in a periodic amorphous cell of about 72 metal atoms, made self-consistent at the one k-point (¼, ¼, ¼). Each run begins with a rough one in PBEsol, which in a charged cell gives a BRMIX warning, as it starts from neutral atoms. Every run is a single point at a structure that r²SCAN relaxed in our DFT code, in a cell that a learned potential had quenched. A defect's structure is a minimum from a search about one site. It needn't be the lowest there, nor its charge the stable one. Its O are matched to the perfect film's by the least movement, which also names any vacant site, and a distance from the defect is from the nearest of that site and its H. r²SCAN and LAK are meta-GGAs, and HSE06 is a screened hybrid. A quadrupole coupling, as NMR sees it, is C_Q = eQV_zz/h, where V_zz is the largest principal value in size of the electric field gradient at the nucleus, with the atoms at rest and no spin. η is that tensor's asymmetry, from 0 to 1, and near 1 the sign of C_Q means little. Q is 2.85783 for ²H, −25.58 for ¹⁷O, 772 for ¹¹⁵In, 107 for ⁷¹Ga and 122 for ⁶⁷Zn, in mb (Pyykkö, Mol. The cores are frozen, so their polarisation is left out. The atoms described are any H, any hydroxyl's O, the nearest metal to any H on metal and, where electrons are trapped, the nearby metal or pair of metals whose spheres gain most s electrons in r²SCAN. Beside an H, those must also match the metals that hold the electrons in our DFT code. If that leaves no O or no metal, the most changed one is added, which is that within 4 Å whose 1s level the defect moves most, up or down. Against PySCF's r²SCAN with all electrons in 11 small molecules, the gradients at In, Ga and Zn were on average 10 to 12% too small with the usual potentials, and 2 to 4% with semicore ones, which free the next s and p shells. With either they were about 4% too small at O, and 3% too large at H. In four cells of amorphous InGaZnO₄, semicore potentials raised In's by 10%, Ga's by 9% and Zn's by 4%. No value here is corrected for that. In five defects' cells with the usual potentials, a cutoff of 600 eV or four k-points moved an element's in r²SCAN by under 1% on average. No larger cell was tried, and no second code has repeated a film. Against seven measured couplings of Zn, Ga and O in crystalline oxides and hydroxides, r²SCAN's median miss was 20%, which misses our bar of 15%, LAK's 20% and HSE06's 18%. r²SCAN's were 20 to 26% too small at three Ga, 43% at the one Zn, and up to 17% too large at three O. With semicore potentials, which we tried afterwards, its median miss was 18%. We found none at In or H, or in a film."], "members": [{"note": "Its form leaves a lasting rearrangement of the film.", "r²SCAN": 21.9, "LAK": 22.3, "HSE06": 23.0}, {"member": "cell 1, site 95, Zn 64 (4 O)", "note": "Its form leaves a lasting rearrangement of the film.", "r²SCAN": 40.6, "LAK": 41.4, "HSE06": 40.9}, {"r²SCAN": 47.2, "LAK": 48.0, "HSE06": 47.8}, {"r²SCAN": 51.6, "LAK": 52.6, "HSE06": 51.5}, {"member": "cell 4, site 144, Zn 57 (3 O)", "r²SCAN": 47.1, "LAK": 47.8, "HSE06": 47.8}, {"member": "cell 5, site 107, Zn 59 (3 O)", "r²SCAN": 48.6, "LAK": 49.7, "HSE06": 49.1}, {"member": "cell 8, site 110, Zn 69 (4 O)", "r²SCAN": 45.3, "LAK": 45.4, "HSE06": 47.5}, {"member": "cell 8, site 123, from a later search, Zn 61 (4 O)", "r²SCAN": 29.3, "LAK": 29.6, "HSE06": 30.1}], "agreement": {"margin": 0.2, "all methods": {"on_each_member's_sign": {"agree": 8, "disagree": 0}, "on_each_pair's_order": {"agree": 27, "disagree": 0, "too_close_to_tell": 1}}, "LAK against r²SCAN": {"on_each_member's_sign": {"agree": 8, "disagree": 0}, "on_each_pair's_order": {"agree": 27, "disagree": 0, "too_close_to_tell": 1}, "mean_difference": 0.65, "mean_absolute_difference_as_percent_of_the_mean_size": 1.6, "mean_absolute_difference_in_changes_between_members_as_percent_of_their_mean_size": 3.6}, "HSE06 against r²SCAN": {"on_each_member's_sign": {"agree": 8, "disagree": 0}, "on_each_pair's_order": {"agree": 27, "disagree": 0, "too_close_to_tell": 1}, "mean_difference": 0.762, "mean_absolute_difference_as_percent_of_the_mean_size": 1.9, "mean_absolute_difference_in_changes_between_members_as_percent_of_their_mean_size": 6.5}}}, {"quantity": "the size of ⁷¹Ga's C_Q at the most changed metal within 4 Å at charge +2, in MHz", "methods_and_checks": ["Plane-wave PAW DFT in VASP 6.6.1, with the potentials In_d, Ga_d_GW, Zn, O and H, at 450 eV, in a periodic amorphous cell of about 72 metal atoms, made self-consistent at the one k-point (¼, ¼, ¼). Each run begins with a rough one in PBEsol, which in a charged cell gives a BRMIX warning, as it starts from neutral atoms. Every run is a single point at a structure that r²SCAN relaxed in our DFT code, in a cell that a learned potential had quenched. A defect's structure is a minimum from a search about one site. It needn't be the lowest there, nor its charge the stable one. Its O are matched to the perfect film's by the least movement, which also names any vacant site, and a distance from the defect is from the nearest of that site and its H. r²SCAN and LAK are meta-GGAs, and HSE06 is a screened hybrid. A quadrupole coupling, as NMR sees it, is C_Q = eQV_zz/h, where V_zz is the largest principal value in size of the electric field gradient at the nucleus, with the atoms at rest and no spin. η is that tensor's asymmetry, from 0 to 1, and near 1 the sign of C_Q means little. Q is 2.85783 for ²H, −25.58 for ¹⁷O, 772 for ¹¹⁵In, 107 for ⁷¹Ga and 122 for ⁶⁷Zn, in mb (Pyykkö, Mol. The cores are frozen, so their polarisation is left out. The atoms described are any H, any hydroxyl's O, the nearest metal to any H on metal and, where electrons are trapped, the nearby metal or pair of metals whose spheres gain most s electrons in r²SCAN. Beside an H, those must also match the metals that hold the electrons in our DFT code. If that leaves no O or no metal, the most changed one is added, which is that within 4 Å whose 1s level the defect moves most, up or down. Against PySCF's r²SCAN with all electrons in 11 small molecules, the gradients at In, Ga and Zn were on average 10 to 12% too small with the usual potentials, and 2 to 4% with semicore ones, which free the next s and p shells. With either they were about 4% too small at O, and 3% too large at H. In four cells of amorphous InGaZnO₄, semicore potentials raised In's by 10%, Ga's by 9% and Zn's by 4%. No value here is corrected for that. In five defects' cells with the usual potentials, a cutoff of 600 eV or four k-points moved an element's in r²SCAN by under 1% on average. No larger cell was tried, and no second code has repeated a film. Against seven measured couplings of Zn, Ga and O in crystalline oxides and hydroxides, r²SCAN's median miss was 20%, which misses our bar of 15%, LAK's 20% and HSE06's 18%. r²SCAN's were 20 to 26% too small at three Ga, 43% at the one Zn, and up to 17% too large at three O. With semicore potentials, which we tried afterwards, its median miss was 18%. We found none at In or H, or in a film."], "members": [{"member": "cell 3, site 136, Ga 50 (4 O)", "r²SCAN": 32.7, "LAK": 32.8}, {"member": "cell 6, site 71, Ga 42 (4 O)", "r²SCAN": 24.8, "HSE06": 26.0}, {"member": "cell 8, site 148, Ga 55 (5 O)", "r²SCAN": 20.5, "LAK": 20.5, "HSE06": 21.2}]}, {"quantity": "the size of ⁶⁷Zn's C_Q at a metal with a share of the trapped electrons at charge 0, in MHz", "methods_and_checks": ["Plane-wave PAW DFT in VASP 6.6.1, with the potentials In_d, Ga_d_GW, Zn, O and H, at 450 eV, in a periodic amorphous cell of about 72 metal atoms, made self-consistent at the one k-point (¼, ¼, ¼). Each run begins with a rough one in PBEsol, which in a charged cell gives a BRMIX warning, as it starts from neutral atoms. Every run is a single point at a structure that r²SCAN relaxed in our DFT code, in a cell that a learned potential had quenched. A defect's structure is a minimum from a search about one site. It needn't be the lowest there, nor its charge the stable one. Its O are matched to the perfect film's by the least movement, which also names any vacant site, and a distance from the defect is from the nearest of that site and its H. r²SCAN and LAK are meta-GGAs, and HSE06 is a screened hybrid. A quadrupole coupling, as NMR sees it, is C_Q = eQV_zz/h, where V_zz is the largest principal value in size of the electric field gradient at the nucleus, with the atoms at rest and no spin. η is that tensor's asymmetry, from 0 to 1, and near 1 the sign of C_Q means little. Q is 2.85783 for ²H, −25.58 for ¹⁷O, 772 for ¹¹⁵In, 107 for ⁷¹Ga and 122 for ⁶⁷Zn, in mb (Pyykkö, Mol. The cores are frozen, so their polarisation is left out. The atoms described are any H, any hydroxyl's O, the nearest metal to any H on metal and, where electrons are trapped, the nearby metal or pair of metals whose spheres gain most s electrons in r²SCAN. Beside an H, those must also match the metals that hold the electrons in our DFT code. If that leaves no O or no metal, the most changed one is added, which is that within 4 Å whose 1s level the defect moves most, up or down. Against PySCF's r²SCAN with all electrons in 11 small molecules, the gradients at In, Ga and Zn were on average 10 to 12% too small with the usual potentials, and 2 to 4% with semicore ones, which free the next s and p shells. With either they were about 4% too small at O, and 3% too large at H. In four cells of amorphous InGaZnO₄, semicore potentials raised In's by 10%, Ga's by 9% and Zn's by 4%. No value here is corrected for that. In five defects' cells with the usual potentials, a cutoff of 600 eV or four k-points moved an element's in r²SCAN by under 1% on average. No larger cell was tried, and no second code has repeated a film. Against seven measured couplings of Zn, Ga and O in crystalline oxides and hydroxides, r²SCAN's median miss was 20%, which misses our bar of 15%, LAK's 20% and HSE06's 18%. r²SCAN's were 20 to 26% too small at three Ga, 43% at the one Zn, and up to 17% too large at three O. With semicore potentials, which we tried afterwards, its median miss was 18%. We found none at In or H, or in a film."], "members": [{"member": "cell 8, site 108, Zn 65 (3 O)", "note": "Its form is shallow in r²SCAN, and may ionise in a larger cell.", "r²SCAN": 11.0, "LAK": 11.0, "HSE06": 11.2}, {"member": "cell 8, site 110, Zn 64 (4 O)", "r²SCAN": 9.1, "LAK": 9.8, "HSE06": 9.7}], "agreement": {"margin": 0.2, "all methods": {"on_each_member's_sign": {"agree": 2, "disagree": 0}, "on_each_pair's_order": {"agree": 1, "disagree": 0}}, "LAK against r²SCAN": {"on_each_member's_sign": {"agree": 2, "disagree": 0}, "on_each_pair's_order": {"agree": 1, "disagree": 0}, "mean_difference": 0.35, "mean_absolute_difference_as_percent_of_the_mean_size": 3.5, "mean_absolute_difference_in_changes_between_members_as_percent_of_their_mean_size": 36.8}, "HSE06 against r²SCAN": {"on_each_member's_sign": {"agree": 2, "disagree": 0}, "on_each_pair's_order": {"agree": 1, "disagree": 0}, "mean_difference": 0.4, "mean_absolute_difference_as_percent_of_the_mean_size": 4.0, "mean_absolute_difference_in_changes_between_members_as_percent_of_their_mean_size": 21.1}}}]}